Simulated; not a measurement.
{"formula": "Tl2AgFeF6", "space_group": "R-3", "property": "band gap", "method": {"name": "HSE06, without phonons or spin–orbit coupling, but for the values that name the coupling", "program": "dft", "known_error": "In our tests on 44 magnetic insulators of 3d metals, HSE06 missed the measured gap, mostly an edge of absorption, by 0.7 eV on average, and was usually too wide."}, "notes": ["Whether the gap is direct is judged in the zone of the magnetic cell, which is twice as large as the crystal's primitive cell and folds its bands.", "Excitations within a partly filled d shell can absorb light far below this gap.", "That is with the moments along c, and is only an estimate, since a magnet's band edges may be other states in the two methods.", "The remaining notes are on the crystal's structure and ground state.", "r²SCAN+U can choose the wrong magnetic order, or give one to a crystal that really has none."], "structure": {"cell": {"a": 6.222, "c": 14.439}, "sites": [["Tl", "6c", 0, 0, 0.2494], ["Ag", "3a", 0, 0, 0], ["Fe", "3b", 0, 0, 0.5], ["F", "18f", 0.0442, 0.4778, 0.245]], "relaxed_in": "r²SCAN+U (U = 2.5 eV on Fe)", "starting_structure": "a calculated one from the Open Quantum Materials Database"}, "values": {"band_gap_eV": 3.6, "gap_type": "direct", "least_direct_gap_eV": 3.6, "band_gap_with_spin_orbit_eV": 3.54, "sizes_of_the_largest_moments_within_atomic_spheres_μB": {"Fe": 4.11}}, "ground_state": {"method": "r²SCAN+U", "program": "dft", "energy_above_hull_meV_per_atom": 0, "band_gap_eV": 2.22, "band_gap_with_spin_orbit_eV": 2.16, "magnetic_order": "antiferromagnetic"}, "notes_on_the_results": {"notes": ["The gap with spin–orbit coupling is HSE06's, less the 0.06 eV that the coupling takes from the gap in r²SCAN+U on this structure."]}, "run_times": {"this_property": ["HSE06 single point with band energies (20 atoms, 24 k-points, bands at 7 k-points, spin-polarised): 1.7 min on 16 vCPUs (Intel Xeon)."]}}